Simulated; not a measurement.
{"formula": "CsFePuS3", "space_group": "P2_1/m", "property": "electric field gradients and quadrupole couplings", "method": {"name": "r²SCAN+rVV10", "program": "dft", "known_error": "In our tests on 74 crystals, none a known magnet or with a U, 83 quadrupole couplings lay typically 10% from the measured ones, but small ones can be far off, and in four salts with nearly degenerate d orbitals Fe's Mössbauer splittings were mostly 1.6 to 3 times too large."}, "notes": ["The gradients are for atoms at rest. Vzz is the tensor's principal value of largest size. A coupling is the size of eQVzz/h, for the isotope's tabulated quadrupole moment Q (Stone, IAEA, INDC(NDS)-0833, 2021). A site's number counts its element's sites in the structure's order.", "Spin–orbit coupling is left out, which can move the gradients at and beside Pu. In our tests it moved some heavy elements' by next to nothing, and Bi's in Bi₂Se₃ by over half.", "The gradients are those of the magnetic state, whose order, uneven filling of the orbitals or slight distortion can give a site a gradient or an asymmetry that the structure's symmetry forbids. Where it makes a site's atoms differ, the largest is given. An NQR line leaves out the hyperfine field of that order, which would split it.", "The remaining notes are on the crystal's structure and ground state.", "A partly filled 5f shell has several states in r²SCAN, and a calculation can end in one that is up to 0.1 eV per atom above the lowest, with another gap and another ranking of the magnetic orders.", "r²SCAN puts the filled 5f levels of plutonium too high and the empty ones too low, which can close a gap, and then makes its magnetic order unreliable.", "r²SCAN+rVV10 can give a metal moments that are too large, or that the real one lacks, and can choose the wrong order.", "r²SCAN puts the magnetic metals Cr, Fe and Co too low in energy beside many of their compounds, so this crystal's energy above the hull may be too high."], "caution": "Some of these results are doubtful; see the notes after them.", "structure": {"cell": {"a": 9.479, "b": 4, "c": 9.612, "beta": 110.6}, "sites": [["Cs", "2e", 0.2067, 0.25, 0.2347], ["Fe", "2e", 0.0712, 0.25, 0.5898], ["Pu", "2e", 0.6679, 0.25, 0.1555], ["S", "2e", 0.127, 0.25, 0.8416], ["S", "2e", 0.5326, 0.25, 0.8495], ["S", "2e", 0.8126, 0.25, 0.4659]], "relaxed_in": "r²SCAN+rVV10", "starting_structure": "a calculated one from the Alexandria database"}, "values": {"sites": {"Cs": {"Vzz_1e21_V_per_m2": -8.04, "asymmetry": 0.58, "isotope": "133Cs", "quadrupole_coupling_size_MHz": 0.667, "highest_NQR_line_MHz": 0.138}, "Fe": {"Vzz_1e21_V_per_m2": -6.96, "asymmetry": 0.47}, "Pu": {"Vzz_1e21_V_per_m2": null}, "S1": {"Vzz_1e21_V_per_m2": 2.93, "asymmetry": 0.22, "Vzz_axis": "towards a neighbouring Fe", "isotope": "33S", "quadrupole_coupling_size_MHz": 4.92, "highest_NQR_line_MHz": 2.48}, "S2": {"Vzz_1e21_V_per_m2": 0.51, "asymmetry": 0.7, "Vzz_axis": "at 52° to its shortest bond (to Pu)", "isotope": "33S", "quadrupole_coupling_size_MHz": 0.863, "highest_NQR_line_MHz": 0.465}, "S3": {"Vzz_1e21_V_per_m2": -3.35, "asymmetry": 0.19, "Vzz_axis": "along c", "isotope": "33S", "quadrupole_coupling_size_MHz": 5.61, "highest_NQR_line_MHz": 2.82}}}, "ground_state": {"method": "r²SCAN+rVV10", "program": "dft", "energy_above_hull_meV_per_atom": 34, "magnetic_order": "ferrimagnetic", "kind_of_order_is_decided_in_this_method": false}, "notes_on_the_results": {"notes": ["In 10²¹ V/m², Vzz comes out as +19.9 (asymmetry 0.61) at Pu. That isn't given as a value, since the f shell may be partly filled, and this calculation can't be relied on for which of its orbitals are filled.", "By Löwdin's projections, S1's p orbital along the axis of Vzz holds 1.55 electrons, and the two across it 1.57 each on average; S2's p orbital along the axis of Vzz holds 1.52 electrons, and the two across it 1.54 each on average; S3's p orbital along the axis of Vzz holds 1.61 electrons, and the two across it 1.59 each on average. These counts move charge from anions to cations, so they compare only between sites with like neighbours, and to about 0.03 electron. In our tests an imbalance of under 0.2 electron followed the gradient poorly.", "At Cs and Fe, a coarser mesh of k-points may change the gradient by up to a quarter, or by 0.04 × 10²¹ V/m² where it is small.", "The remaining notes are on the crystal's structure and ground state.", "The ground state's moments on plutonium are the spins alone, without the orbital moments that spin–orbit coupling brings. The real moments on plutonium, and their order, may be quite different, or they may vanish.", "The magnetic order is undecided, since the lowest states are too close to rank with confidence.", "The ground state's bands, in r²SCAN+rVV10, touch or overlap only slightly, and that functional can close a real gap.", "Spin–orbit coupling takes the ground state's density of states at the Fermi level from 0.12 to 0.16 per eV per atom."]}, "run_times": {"this_property": ["r²SCAN+rVV10 single point with electric field gradients, 2 runs (12 atoms, spin-polarised): 5.2 min (512 k-points) and 6.2 min (240 k-points) on 16 vCPUs (Intel Xeon).", "r²SCAN+rVV10 single point (12 atoms, 240 k-points, spin-polarised): 3.4 min on 16 vCPUs (Intel Xeon).", "Together these used 3.9 vCPU-hours."]}}